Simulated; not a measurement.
{"formula": "NaPaOSe2", "space_group": "Cmcm", "property": "Bader charges", "method": {"name": "r²SCAN, with Bader's analysis of the density", "program": "our DFT code", "known_error": "In our tests on over 100 crystals, our DFT code's and VASP's mean charges of an element differed by 0.01 e in the median, and by about 0.3 e at most, in perchlorates, where our DFT code's match a calculation with all the electrons."}, "notes": ["A Bader charge is not an oxidation state: in a salt it's usually smaller, and in an alloy it also counts how the atoms share the space.", "Our own script averages the atoms' charges, and gives any maximum of the density on a bond between two like atoms of a non-metal or metalloid to those atoms.", "The values leave out spin–orbit coupling.", "The remaining notes are on the crystal's structure and ground state.", "Few compounds of Pa have been made, so a missing competing phase is likelier than usual.", "The gap in r²SCAN is typically 20 to 30% too narrow, by our tests.", "With spin–orbit coupling a gap in r²SCAN is usually too narrow, so it needn't be nearer the real one than the gap without."], "values": {"mean_charges_e": {"Na": 0.86, "Pa": 2.48, "O": -1.19, "Se": -1.08}, "mean_basin_volumes_Å3": {"Na": 10.5, "Pa": 18.4, "O": 16.6, "Se": 33.6}}, "structure": {"cell": {"a": 3.734, "b": 14.159, "c": 8.639}, "sites": [["Na", "4a", 0, 0, 0], ["Pa", "4c", 0, 0.2661, 0.25], ["O", "4c", 0, 0.8388, 0.25], ["Se", "8f", 0, 0.3519, 0.5596]], "relaxed_in": "r²SCAN", "starting_structure": "a calculated one from the Alexandria database"}, "ground_state": {"method": "r²SCAN", "program": "our DFT code", "energy_above_hull_meV_per_atom": 45, "magnetic_order": "none"}, "run_times": {"this_property": ["Our DFT code, r²SCAN single point with Bader charges (10 atoms, 192 k-points): 55 s on 4 vCPUs (Intel Xeon)."]}}